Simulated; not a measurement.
{"formula": "Fe3NiAs2", "space_group": "Pmc2_1", "property": "altermagnetism and spin splitting", "method": {"name": "r²SCAN", "program": "dft", "known_error": "Its classing of a given order agreed with a second analysis for all 137 antiferromagnets in our tests, so it is as sure as the calculated order and structure."}, "notes": ["These values belong to the calculated collinear order, which may well not be the real one, and another order would have others.", "In the calculated order, spins are parallel out to 3.99 Å, and opposed in all of the Fe2–Fe2 pairs at 4.01 Å and in none of the Fe1–Fe2 pairs at 4.07 Å. An element's sites are numbered as they come in the structure. The real crystal's pattern can be another.", "The remaining notes are on the crystal's structure and ground state.", "r²SCAN puts the magnetic metals Cr, Fe and Co too low in energy beside many of their compounds, so one that has been made can seem unstable, most of all where that element is among its competing phases.", "r²SCAN can give a metal moments that are too large, or that the real one lacks, and can choose the wrong order."], "caution": "The crystal's structure or ground state is in some doubt; see the notes after the results.", "structure": {"cell": {"a": 3.444, "b": 7.278, "c": 6.559}, "sites": [["Fe", "2a", 0, 0.0192, -0.008], ["Fe", "2a", 0, 0.341, 0.5], ["Fe", "2b", 0.5, 0.1551, 0.7021], ["Ni", "2b", 0.5, 0.4861, 0.2393], ["As", "2a", 0, 0.3442, 0.8927], ["As", "2b", 0.5, 0.1693, 0.3027]], "relaxed_in": "r²SCAN", "starting_structure": "a guess, made by putting other elements into another crystal's structure, and relaxing or resizing it with learned potentials"}, "values": {"is_altermagnet": false, "largest_spin_moment_within_a_sphere_μB": 2.92, "best_other_order_less_best_altermagnet_meV_per_magnetic_atom": -50}, "ground_state": {"method": "r²SCAN", "program": "dft", "energy_above_hull_meV_per_atom": 124, "magnetic_order": "antiferromagnetic"}, "notes_on_the_results": {"notes": ["It isn't an altermagnet, since a translation takes one spin's atoms to the other's, which makes the two spins' bands the same at every k-point. Of the orders that were searched, the best altermagnet lies 50 meV per Fe higher. That compares the best order of each sort on the structure and k-points of the search's rougher runs, and so leaves out what each gains by relaxing.", "The remaining notes are on the crystal's structure and ground state.", "The crystal's relaxation moved far from the starting structure."]}}